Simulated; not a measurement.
{"formula": "Pr4NS3Cl3", "space_group": "P6_3mc", "property": "spontaneous polarisation and its reversal", "method": {"name": "r²SCAN, by the Berry phase along a path from a relaxed non-polar structure, at 0 K", "program": "Our DFT code, with our own scripts for that structure, the path, the branch and the barrier", "known_error": "In our tests on 22 ferroelectric phases, the polarisation at 0 K was typically 28% from the one measured at finite temperature and usually too high, by half or more in all five with barriers under 5 meV per atom. At worst it was 6.6 times the measured one in SrBi₂Ta₂O₉ and 3.5 times in Sn₂P₂S₆, or 1.9 and 2.3 times other published values, which we took up only after seeing those misses. No measurement tests the barrier or the field."}, "notes": ["The polarisation by this route is the change from the reference, a non-polar structure halfway to the reversed crystal, on the one branch that the Berry phase follows over 7 points of a path from there to the crystal, which are interpolated and not relaxed. It is the charge that this route carries, and one that moves other atoms, or turns whole molecules, can give another size or the opposite sign.", "The reference was relaxed with its symmetry held, and is given with its own axes, origin and order of sites.", "The shifts of the crystal's sites run from the reference to the crystal, and are measured from the mean of the Cl atoms.", "The reference is the top of the path. Another route could be easier.", "Of three far references that were found, DFT was given only the one that a learned potential, PET-OMat, chose after relaxing each itself. No value here is the potential's.", "References were sought only in the crystal's primitive cell. An antipolar order that needs a larger cell wasn't tried, and could lie far lower, even below the crystal.", "The tests that give the known error had no compound of Pr.", "The remaining notes are on the crystal's structure and ground state.", "Pr is calculated as trivalent, with its 4f electrons held in the core, so their moment and levels are left out. Its PAW file is pslibrary's, regenerated with an added f projector that was set by agreement with VASP.", "The gap in r²SCAN is usually too narrow, but the 4f levels that are left out, above all Pr's and Tb's, can really lie inside a wide gap, and make the real one narrower still."], "caution": "Some of these results are doubtful; see the notes after them.", "values": {"spontaneous_polarisation_μC_per_cm2": null, "switching_barrier_upper_bound_meV_per_atom": 218, "polar_well_depth_upper_bound_meV_per_atom": 218, "ideal_switching_field_upper_bound_MV_per_cm": null, "polarisation_by_this_route_μC_per_cm2": 3.2, "its_components_along_the_axes_μC_per_cm2": {"c": -3.2}, "quanta_between_branches_μC_per_cm2": {"c": 20.9}, "shifts_along_the_polarisation_Å": {"Pr1": 0.51, "Pr2": 0.76, "N": 1.59, "S": 0.55, "Cl": 0.0}, "reference_band_gap_eV": 0.64, "reference_energy_above_the_crystal_meV_per_atom": 218, "reference_structure": {"space_group": "P6_3/mmc", "cell": {"a": 9.409, "c": 6.943}, "sites": [["Pr", "2c", "1/3", "2/3", 0.25], ["Pr", "6h", 0.8009, 0.6018, 0.25], ["N", "2d", "1/3", "2/3", 0.75], ["S", "6g", 0.5, 0, 0], ["Cl", "6h", 0.1379, 0.2758, 0.25]]}}, "structure": {"cell": {"a": 9.407, "c": 6.938}, "sites": [["Pr", "2b", "1/3", "2/3", 0], ["Pr", "6c", 0.2014, 0.7986, 0.4639], ["N", "2b", "1/3", "2/3", 0.3438], ["S", "6c", 0.4682, 0.5318, 0.743], ["Cl", "6c", 0.1312, 0.8688, 0.0729]], "relaxed_in": "r²SCAN", "starting_structure": "a measured one from the Crystallography Open Database"}, "ground_state": {"method": "r²SCAN", "program": "our DFT code", "energy_above_hull_meV_per_atom": 0, "magnetic_order_without_4f_moments": "none"}, "notes_on_the_results": {"notes": ["The polarisation is given as this route's and not as the crystal's, since the route carries so little charge for its barrier that a field is unlikely to drive it.", "No switching field is given, since the polarisation, as interpolated over 4 even steps, grows only slowly along part of the path, or falls there.", "The path has a gap at every point that was calculated.", "The search went on to far references, which take a large shear, or a shift of over 1.2 Å for some atom or 0.56 Å as a root mean square. Their paths' values are printed only for comparison, since a real crystal may well not switch by so long a route.", "A far one, in space group P6_322, lies 504 meV per atom above the crystal. Its unrelaxed path's barrier is 504 meV per atom, and it carries 90.9 μC/cm²."]}, "run_times": {"this_property": ["Our DFT code, r²SCAN relaxation, 4 runs (22 atoms): from 10 s (45 k-points, 2 steps) to 26 s (36 k-points, 9 steps) on 16 vCPUs (AMD EPYC), summing to 62 s.", "Our DFT code, r²SCAN single point, 2 runs (22 atoms): 24 s (96 k-points) and 34 s (80 k-points) on 4 vCPUs (AMD EPYC).", "Our DFT code, r²SCAN single point with band energies, 2 runs (22 atoms): 13 s (80 k-points, bands at 35 k-points) and 14 s (3×3×3 k-mesh, bands at 24 k-points) on 16 vCPUs (AMD EPYC).", "Our DFT code, r²SCAN single point with band energies, 2 runs (22 atoms, bands at 3 k-points): 18 s (80 k-points) and 22 s (3×3×3 k-mesh) on 4 vCPUs (AMD EPYC).", "Our DFT code, r²SCAN single point with Berry-phase polarisation, 13 runs (22 atoms, 80 k-points): 20 to 40 s each on 4 vCPUs (AMD EPYC), summing to 6.3 min.", "Our DFT code, r²SCAN single point with Berry-phase polarisation, 4 runs (22 atoms, 80 k-points): 12 to 14 s each on 16 vCPUs (AMD EPYC), summing to 52 s.", "The learned potential PET-OMat, screening of polarisation-switching paths (22 atoms, 3 paths): 30 s on 4 vCPUs (AMD EPYC).", "Together these used 72 vCPU-minutes."]}}